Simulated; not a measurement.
{"formula": "C8H10CdCl2N4", "space_group": "Pc", "property": "refractive index and optical absorption", "method": {"name": "r²SCAN+rVV10 by independent particles, moved to HSE06's gap, without excitons, local fields, phonons or spin–orbit coupling", "program": "dft", "known_error": "In our tests on 54 crystals with direct gaps over 1.2 eV, it missed the refractive index measured below the gap by 3% on average, while Abbe numbers were about a quarter too high, and absorption near the edge was often only half the measured."}, "notes": ["Local fields would lower the index and the absorption most for light polarised perpendicular to its chains.", "The onsets rest on HSE06's gap, which is too narrow in such halides, and leave out excitons, which lower a real edge and so take back part of that error. In our tests on five, that gap lay from 1.5 eV under the measured edge of absorption to 0.3 above it.", "Coordinates of k are in the reciprocal axes of the conventional cell.", "The remaining notes are on the crystal's structure and ground state.", "The gap in r²SCAN+rVV10 is typically 20 to 30% too narrow, by our tests."], "caution": "Some of these results are doubtful; see the notes after them.", "structure": {"cell": {"a": 8.239, "b": 5.765, "c": 12.802, "beta": 112.96}, "sites": [["Cd", "2a", -0.0042, 0.0035, -0.0039], ["C", "2a", 0.0728, 0.4614, 0.8681], ["C", "2a", 0.1992, 0.2331, 0.2818], ["C", "2a", 0.3087, 0.2602, 0.9583], ["C", "2a", 0.3587, 0.4459, 0.9116], ["C", "2a", 0.6065, 0.4206, 0.2337], ["C", "2a", 0.6656, 0.2342, 0.3043], ["C", "2a", 0.7518, 0.2495, 0.6778], ["C", "2a", 0.8937, 0.4478, 0.3264], ["N", "2a", 0.1307, 0.2703, 0.9305], ["N", "2a", 0.2091, 0.4295, 0.355], ["N", "2a", 0.7511, 0.4465, 0.7485], ["N", "2a", 0.8444, 0.252, 0.3614], ["H", "2a", 0.0672, 0.1601, 0.2513], ["H", "2a", 0.2259, 0.2931, 0.2093], ["H", "2a", 0.2946, 0.1013, 0.328], ["H", "2a", 0.3886, 0.1229, 0.0105], ["H", "2a", 0.4849, 0.4952, 0.9118], ["H", "2a", 0.4774, 0.4722, 0.175], ["H", "2a", 0.5932, 0.0895, 0.3181], ["H", "2a", 0.6275, 0.157, 0.6542], ["H", "2a", 0.7675, 0.3123, 0.6019], ["H", "2a", 0.8596, 0.1334, 0.7243], ["Cl", "2a", 0.239, 0.2146, 0.6327], ["Cl", "2a", 0.7688, 0.2193, 0.031]], "relaxed_in": "r²SCAN+rVV10", "starting_structure": "a measured one from the Crystallography Open Database"}, "values": {"refractive_index_at_long_wavelengths": 1.73, "electronic_permittivity": 2.98, "refractive_index_at_589_nm": 1.76, "refractive_index_at_589_nm_by_polarisation": {"along c": 1.65, "along b": 1.76, "perpendicular to the bc plane": 1.86}, "birefringence_at_long_wavelengths": 0.193, "birefringence_at_589_nm": 0.217, "abbe_number": 31, "onset_of_direct_absorption_at_1_per_μm_eV": 4.93, "onset_above_band_gap_eV": 0.0, "onset_of_direct_absorption_at_10_per_μm_eV": 4.98, "direct_absorption_at_589_nm_per_μm": 0, "efficiency_of_an_ideal_solar_cell_0.5_μm_thick_by_direct_absorption_percent": 0.0}, "ground_state": {"method": "r²SCAN+rVV10", "program": "dft", "energy_above_hull_meV_per_atom": 193, "magnetic_order": "none"}, "notes_on_the_results": {"notes": ["Every transition is moved up by 0.84 eV, which makes the least direct gap 4.93 eV, as in HSE06. That is also its band gap.", "The transition across r²SCAN+rVV10's least direct gap, at the zone-boundary point k = (0.5, 0, 0), is allowed: its Kane energy 2|p|²/m is 1.57 eV, as a mean over polarisations.", "Some polarisation reaches 1 per μm at 4.93 eV, but from 5.54 to 5.72 eV none does, and only at 5.78 eV do they all. The first polarisation lies perpendicular to the bc plane and the last along b, 90° apart. In between, the strongest absorption falls back to 0.01 per μm, at 5.55 eV.", "Up to 12 eV, the mean ε₂, smoothed, has 5 peaks, of which the lowest in energy and the most prominent are 3.1 at 5.2 eV, 3.6 at 6.8 eV, 3.0 at 7.6 eV and 2.5 at 10.7 eV.", "A weaker band lies below the main absorption, and the onset at 1 per μm may be either's.", "The remaining notes are on the crystal's structure and ground state.", "The crystal's relaxation moved far from the starting structure.", "Its volume ends 6% smaller and its cell's c ends 16% shorter than in the measured structure from which it began. The calculation leaves out thermal and zero-point expansion."]}, "run_times": {"this_property": ["HSE06 single point with band energies (50 atoms, 12 k-points, bands at 6 k-points): 55 s on 16 vCPUs (AMD EPYC).", "r²SCAN+rVV10 single point with independent-particle optics, 2 runs (50 atoms, 36 k-points): 37 s (1 k-point for the optics, 79 empty bands) and 5.0 min (130 empty bands) on 16 vCPUs (AMD EPYC).", "Together these used 1.7 vCPU-hours."]}}